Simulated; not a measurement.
{"formula": "Bi2Ru2O7", "space_group": "Fd-3m", "property": "surface energy and work function", "of": {"face": "(1 0 0)", "termination": "half a plane of Bi2Ru2, with O at 0.80 Å beneath it as cut"}, "method": {"name": "r²SCAN on a slab", "program": "dft", "known_error": "In our r²SCAN tests on four faces of Fe and Ni, work functions were 0.25 to 1.0 eV too low, and Fe's mean surface energy matched measurement; other magnets' are untested."}, "notes": ["The slab was started in the crystal's magnetic order, and no other was tried at the face.", "The surface stress is rough: in our test on one face of a metal, it went from 0.8 to 1.9 N/m with the mesh and the thickness.", "The moments are sizes, for each element's outermost atoms, however deep those lie. Each is within a sphere whose radius is about 0.4 of its atom's shortest bond, so a change in that bond at the face changes the value by that alone.", "The cut leaves half of one plane on each side, and a face that ends in a whole plane can have very different values.", "The cut breaks 15.0 Bi–O (2.24 to 2.55 Å) and 11.2 Ru–O (1.99 to 2.00 Å) bonds per nm², for the two new faces together.", "The slab is bare and stoichiometric. A learned potential (PET-OMat) chose its cut and starting positions, from which r²SCAN relaxed it. A reconstruction may have been missed, and no other thickness was tried.", "The values leave out spin–orbit coupling.", "The remaining notes are on the crystal's structure and ground state.", "Without a U, r²SCAN can turn an insulating oxide or halide with moments into a metal.", "The magnetic orders were compared without spin–orbit coupling, which is strong on Ru, and can change which is lowest.", "r²SCAN can give a metal moments that are too large, or that the real one lacks, and can choose the wrong order."], "caution": "Some of these results are doubtful; see the notes after them.", "structure": {"origin_choice": 2, "cell": {"a": 10.333}, "sites": [["Bi", "16c", 0, 0, 0], ["Ru", "16d", 0.5, 0.5, 0.5], ["O", "8a", 0.125, 0.125, 0.125], ["O", "48f", 0.4221, 0.125, 0.125]], "relaxed_in": "r²SCAN", "starting_structure": "a calculated one from the Materials Project", "slab": {"atoms": 44, "thickness_A": 10.3, "surface_cell": {"a": 7.31, "b": 7.31, "gamma": 90.0}}}, "values": {"surface_energy_J_per_m2": 1.14, "work_function_eV": null, "tensile_surface_stress_averaged_over_directions_N_per_m": -2.4, "outer_atoms_move_out_from_slab_middle_A": {"Bi": -0.28, "Ru": -0.48}, "moment_within_spheres_of_topmost_atoms_μB": {"Ru": 0.85}, "their_moment_within_spheres_in_the_crystal_μB": {"Ru": 0.97}}, "ground_state": {"method": "r²SCAN", "program": "dft", "energy_above_hull_meV_per_atom": 8, "magnetic_order": "antiferromagnetic"}, "notes_on_the_results": {"notes": ["The crystal has next to no gap, but the slab has one of 0.24 eV, and its Fermi level is taken at the middle of that. So its levels are unreliable, and aren't given as values.", "Another cut of this face gives 1.22 J/m², as the mean of its two sides.", "The remaining notes are on the crystal's structure and ground state.", "One compound that might be among its lowest competing phases, Bi₁₅Ru₁₆O₅₅ (from the Materials Project, space group Cm, with 172 atoms in its primitive cell), went uncalculated, so the energy above the hull may be too low.", "In its magnetic order, a distortion shifts atoms by up to 0.01 Å, which is averaged out in the structure that is given."]}, "run_times": {"this_property": ["The learned potential PET-OMat, first guess at the structure, which DFT may not use (22 atoms): 9 s on 4 vCPUs (AMD EPYC).", "The learned potential PET-OMat, screening and relaxations of candidate slabs, 4 runs: from 75 s (at most 96 atoms, 1 face) to 2.7 min (at most 96 atoms, 4 faces) on 16 vCPUs (AMD EPYC), summing to 7.4 min.", "r²SCAN relaxation in a fixed cell, 5 runs (spin-polarised, cell with vacuum): from 12 min (44 atoms, 25 k-points, 9 steps) to 2.7 h (66 atoms, 20 k-points, 26 steps) on 16 vCPUs (AMD EPYC), summing to 5.3 h.", "r²SCAN single point, 7 runs (spin-polarised): from 2.4 min (22 atoms, 704 k-points) to 43 min (66 atoms, 48 k-points, cell with vacuum) on 16 vCPUs, summing to 88 min.", "r²SCAN single point (66 atoms, 48 k-points, spin-polarised, cell with vacuum): 9.8 min on 32 vCPUs (Intel Xeon).", "r²SCAN single point with band energies (44 atoms, 64 k-points, bands at 20 k-points, spin-polarised, cell with vacuum): 79 min on 16 vCPUs (AMD EPYC).", "r²SCAN single point with band energies (66 atoms, 48 k-points, bands at 17 k-points, spin-polarised, cell with vacuum): 12 min on 32 vCPUs (AMD EPYC).", "Together these used 144 vCPU-hours.", "These runs were for 5 cuts of its faces together."]}}